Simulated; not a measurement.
{"series": "A film of wurtzite Al₀.₆₇Sc₀.₃₃N (0001), 8 cation planes thick, at −1% strain, between two like electrodes", "what_changes": "both electrodes", "about": "These values are gathered from the members' own records, and the series may have further members that aren't given here. A pair of members is compared in the methods that have both. The methods disagree on it if two put it in opposite orders, each by more than any stated margin, and it's otherwise too close to tell if one is within that margin. Signs are counted likewise. A percentage is null where the mean size is within the margin. Agreement between methods doesn't show that they're right.", "quantities": [{"quantity": "the electron barrier at the top electrode, with the polarisation pointing towards it, with HSE06's band edges, in eV", "methods_and_checks": ["Each is a shorted, periodic stack at 0 K, relaxed in r²SCAN+rVV10 in VASP from one domain, with interfaces that the learned potential PET-MAD proposed. The other methods are single points on that structure. The electrodes are strained onto the film, by amounts and in cells that can differ between members. An alloy is one ordered arrangement. A stack with an electrode of pure Fe, Co or Ni has collinear spin, and any other has no spin, even if it's magnetic. A barrier is the distance from the Fermi level to the film's band edge, extrapolated to its outermost cations along the straight line of the electrostatic potential at its middle's atoms, whose slope is the field. In a polar (001) fluorite that line is fitted with a tail from each face, which falls to 31% a plane, so its field is the one that the middle would have without the faces' distortions. The values with HSE06's edges are r²SCAN+rVV10's, moved by HSE06's shift of the edge in the film's bulk, so for one bulk their changes are r²SCAN+rVV10's own. These ideal interfaces miss our marks against measured ones, which are rough, oxidised and full of defects. Our 52 barriers with HSE06's edges are a mean of 0.6 eV (28%) off, counting three that we couldn't calculate as wholly wrong, and their changes between electrodes 0.47 eV (94%), with 71% of signs right. In GaN the Fermi level always came out too near the valence band, by up to 1.2 eV. In our own tests, HSE06 in the whole stack differed from its edges alone by a mean of 0.15 eV, and by up to 0.7 (25%). An electrode twice as thick moved two stacks' barriers by up to 0.07 eV (3%), and Quantum ESPRESSO matched VASP's PBEsol barriers to a mean of 0.01 eV (under 1%). Faces of nearly the same energy can have very different barriers, and the search can miss a lower one. Between HfO₂, Hf₀.₅Zr₀.₅O₂ and ZrO₂ on one electrode, beyond the usual shift between those films, 30% of the barriers differed by over 0.25 eV (14% of their mean), and the worst by 2.5 eV, which can reverse the change on switching. So such a difference may come from the face that was found, and not from the film or electrode."], "members": [{"member": "Mo(110)", "note": "Its cell has 81 Å², with an electrode strained by up to 5%. The film is reconstructed at the face that the polarisation points towards, which can move a barrier by several tenths of an eV.", "HSE06's edges on r²SCAN+rVV10's line-up": 1.25}, {"member": "Pt(111)", "note": "Its cell has 27 Å², with an electrode strained by up to 1%.", "HSE06's edges on r²SCAN+rVV10's line-up": 2.69}, {"member": "Ti-ended TiN(111)", "note": "Its cell has 27 Å², with an electrode strained by up to 7%.", "HSE06's edges on r²SCAN+rVV10's line-up": 2.28}]}, {"quantity": "the electron barrier at the top electrode, with the polarisation pointing towards it, in eV", "methods_and_checks": ["Each is a shorted, periodic stack at 0 K, relaxed in r²SCAN+rVV10 in VASP from one domain, with interfaces that the learned potential PET-MAD proposed. The other methods are single points on that structure. The electrodes are strained onto the film, by amounts and in cells that can differ between members. An alloy is one ordered arrangement. A stack with an electrode of pure Fe, Co or Ni has collinear spin, and any other has no spin, even if it's magnetic. A barrier is the distance from the Fermi level to the film's band edge, extrapolated to its outermost cations along the straight line of the electrostatic potential at its middle's atoms, whose slope is the field. In a polar (001) fluorite that line is fitted with a tail from each face, which falls to 31% a plane, so its field is the one that the middle would have without the faces' distortions. These ideal interfaces miss our marks against measured ones, which are rough, oxidised and full of defects. Our 52 barriers with HSE06's edges are a mean of 0.6 eV (28%) off, counting three that we couldn't calculate as wholly wrong, and their changes between electrodes 0.47 eV (94%), with 71% of signs right. In GaN the Fermi level always came out too near the valence band, by up to 1.2 eV. In our own tests, HSE06 in the whole stack differed from its edges alone by a mean of 0.15 eV, and by up to 0.7 (25%). An electrode twice as thick moved two stacks' barriers by up to 0.07 eV (3%), and Quantum ESPRESSO matched VASP's PBEsol barriers to a mean of 0.01 eV (under 1%). Faces of nearly the same energy can have very different barriers, and the search can miss a lower one. Between HfO₂, Hf₀.₅Zr₀.₅O₂ and ZrO₂ on one electrode, beyond the usual shift between those films, 30% of the barriers differed by over 0.25 eV (14% of their mean), and the worst by 2.5 eV, which can reverse the change on switching. So such a difference may come from the face that was found, and not from the film or electrode."], "members": [{"member": "Mo(110)", "note": "Its cell has 81 Å², with an electrode strained by up to 5%. The film is reconstructed at the face that the polarisation points towards, which can move a barrier by several tenths of an eV.", "r²SCAN+rVV10": 0.92, "PBEsol": 0.7, "LDA": 0.65, "RPBE": 0.8, "TASK": 1.22}, {"member": "Pt(111)", "note": "Its cell has 27 Å², with an electrode strained by up to 1%.", "r²SCAN+rVV10": 2.36, "PBEsol": 2.01, "LDA": 1.96, "RPBE": 2.11, "TASK": 2.87}, {"member": "Ti-ended TiN(111)", "note": "Its cell has 27 Å², with an electrode strained by up to 7%.", "r²SCAN+rVV10": 1.94, "PBEsol": 1.65, "LDA": 1.6, "RPBE": 1.77, "TASK": 2.29}], "agreement": {"margin": 0.05, "all methods": {"on_each_member's_sign": {"agree": 3, "disagree": 0}, "on_each_pair's_order": {"agree": 3, "disagree": 0}}, "PBEsol against r²SCAN+rVV10": {"on_each_member's_sign": {"agree": 3, "disagree": 0}, "on_each_pair's_order": {"agree": 3, "disagree": 0}, "mean_difference": -0.287, "mean_absolute_difference_as_percent_of_the_mean_size": 16.5, "mean_absolute_difference_in_changes_between_members_as_percent_of_their_mean_size": 9.0}, "LDA against r²SCAN+rVV10": {"on_each_member's_sign": {"agree": 3, "disagree": 0}, "on_each_pair's_order": {"agree": 3, "disagree": 0}, "mean_difference": -0.337, "mean_absolute_difference_as_percent_of_the_mean_size": 19.3, "mean_absolute_difference_in_changes_between_members_as_percent_of_their_mean_size": 9.0}, "RPBE against r²SCAN+rVV10": {"on_each_member's_sign": {"agree": 3, "disagree": 0}, "on_each_pair's_order": {"agree": 3, "disagree": 0}, "mean_difference": -0.18, "mean_absolute_difference_as_percent_of_the_mean_size": 10.3, "mean_absolute_difference_in_changes_between_members_as_percent_of_their_mean_size": 9.0}, "TASK against r²SCAN+rVV10": {"on_each_member's_sign": {"agree": 3, "disagree": 0}, "on_each_pair's_order": {"agree": 3, "disagree": 0}, "mean_difference": 0.387, "mean_absolute_difference_as_percent_of_the_mean_size": 22.2, "mean_absolute_difference_in_changes_between_members_as_percent_of_their_mean_size": 14.6}}}, {"quantity": "the electron barrier at the top electrode, with the polarisation pointing away from it, with HSE06's band edges, in eV", "methods_and_checks": ["Each is a shorted, periodic stack at 0 K, relaxed in r²SCAN+rVV10 in VASP from one domain, with interfaces that the learned potential PET-MAD proposed. The other methods are single points on that structure. The electrodes are strained onto the film, by amounts and in cells that can differ between members. An alloy is one ordered arrangement. A stack with an electrode of pure Fe, Co or Ni has collinear spin, and any other has no spin, even if it's magnetic. A barrier is the distance from the Fermi level to the film's band edge, extrapolated to its outermost cations along the straight line of the electrostatic potential at its middle's atoms, whose slope is the field. In a polar (001) fluorite that line is fitted with a tail from each face, which falls to 31% a plane, so its field is the one that the middle would have without the faces' distortions. The values with HSE06's edges are r²SCAN+rVV10's, moved by HSE06's shift of the edge in the film's bulk, so for one bulk their changes are r²SCAN+rVV10's own. These ideal interfaces miss our marks against measured ones, which are rough, oxidised and full of defects. Our 52 barriers with HSE06's edges are a mean of 0.6 eV (28%) off, counting three that we couldn't calculate as wholly wrong, and their changes between electrodes 0.47 eV (94%), with 71% of signs right. In GaN the Fermi level always came out too near the valence band, by up to 1.2 eV. In our own tests, HSE06 in the whole stack differed from its edges alone by a mean of 0.15 eV, and by up to 0.7 (25%). An electrode twice as thick moved two stacks' barriers by up to 0.07 eV (3%), and Quantum ESPRESSO matched VASP's PBEsol barriers to a mean of 0.01 eV (under 1%). Faces of nearly the same energy can have very different barriers, and the search can miss a lower one. Between HfO₂, Hf₀.₅Zr₀.₅O₂ and ZrO₂ on one electrode, beyond the usual shift between those films, 30% of the barriers differed by over 0.25 eV (14% of their mean), and the worst by 2.5 eV, which can reverse the change on switching. So such a difference may come from the face that was found, and not from the film or electrode."], "members": [{"member": "Mo(110)", "note": "Its cell has 81 Å², with an electrode strained by up to 5%. The film is reconstructed at the face that the polarisation points towards, which can move a barrier by several tenths of an eV.", "HSE06's edges on r²SCAN+rVV10's line-up": 1.36}, {"member": "Pt(111)", "note": "Its cell has 27 Å², with an electrode strained by up to 1%.", "HSE06's edges on r²SCAN+rVV10's line-up": 2.33}, {"member": "Ti-ended TiN(111)", "note": "Its cell has 27 Å², with an electrode strained by up to 7%.", "HSE06's edges on r²SCAN+rVV10's line-up": 1.17}]}, {"quantity": "the electron barrier at the top electrode, with the polarisation pointing away from it, in eV", "methods_and_checks": ["Each is a shorted, periodic stack at 0 K, relaxed in r²SCAN+rVV10 in VASP from one domain, with interfaces that the learned potential PET-MAD proposed. The other methods are single points on that structure. The electrodes are strained onto the film, by amounts and in cells that can differ between members. An alloy is one ordered arrangement. A stack with an electrode of pure Fe, Co or Ni has collinear spin, and any other has no spin, even if it's magnetic. A barrier is the distance from the Fermi level to the film's band edge, extrapolated to its outermost cations along the straight line of the electrostatic potential at its middle's atoms, whose slope is the field. In a polar (001) fluorite that line is fitted with a tail from each face, which falls to 31% a plane, so its field is the one that the middle would have without the faces' distortions. These ideal interfaces miss our marks against measured ones, which are rough, oxidised and full of defects. Our 52 barriers with HSE06's edges are a mean of 0.6 eV (28%) off, counting three that we couldn't calculate as wholly wrong, and their changes between electrodes 0.47 eV (94%), with 71% of signs right. In GaN the Fermi level always came out too near the valence band, by up to 1.2 eV. In our own tests, HSE06 in the whole stack differed from its edges alone by a mean of 0.15 eV, and by up to 0.7 (25%). An electrode twice as thick moved two stacks' barriers by up to 0.07 eV (3%), and Quantum ESPRESSO matched VASP's PBEsol barriers to a mean of 0.01 eV (under 1%). Faces of nearly the same energy can have very different barriers, and the search can miss a lower one. Between HfO₂, Hf₀.₅Zr₀.₅O₂ and ZrO₂ on one electrode, beyond the usual shift between those films, 30% of the barriers differed by over 0.25 eV (14% of their mean), and the worst by 2.5 eV, which can reverse the change on switching. So such a difference may come from the face that was found, and not from the film or electrode."], "members": [{"member": "Mo(110)", "note": "Its cell has 81 Å², with an electrode strained by up to 5%. The film is reconstructed at the face that the polarisation points towards, which can move a barrier by several tenths of an eV.", "r²SCAN+rVV10": 1.02, "PBEsol": 0.79, "LDA": 0.76, "RPBE": 0.88, "TASK": 1.35}, {"member": "Pt(111)", "note": "Its cell has 27 Å², with an electrode strained by up to 1%.", "r²SCAN+rVV10": 2.0, "PBEsol": 1.67, "LDA": 1.63, "RPBE": 1.78, "TASK": 2.5}, {"member": "Ti-ended TiN(111)", "note": "Its cell has 27 Å², with an electrode strained by up to 7%.", "r²SCAN+rVV10": 0.83, "PBEsol": 0.64, "LDA": 0.62, "RPBE": 0.73, "TASK": 1.1}], "agreement": {"margin": 0.05, "all methods": {"on_each_member's_sign": {"agree": 3, "disagree": 0}, "on_each_pair's_order": {"agree": 3, "disagree": 0}}, "PBEsol against r²SCAN+rVV10": {"on_each_member's_sign": {"agree": 3, "disagree": 0}, "on_each_pair's_order": {"agree": 3, "disagree": 0}, "mean_difference": -0.25, "mean_absolute_difference_as_percent_of_the_mean_size": 19.5, "mean_absolute_difference_in_changes_between_members_as_percent_of_their_mean_size": 12.0}, "LDA against r²SCAN+rVV10": {"on_each_member's_sign": {"agree": 3, "disagree": 0}, "on_each_pair's_order": {"agree": 3, "disagree": 0}, "mean_difference": -0.28, "mean_absolute_difference_as_percent_of_the_mean_size": 21.8, "mean_absolute_difference_in_changes_between_members_as_percent_of_their_mean_size": 13.7}, "RPBE against r²SCAN+rVV10": {"on_each_member's_sign": {"agree": 3, "disagree": 0}, "on_each_pair's_order": {"agree": 3, "disagree": 0}, "mean_difference": -0.153, "mean_absolute_difference_as_percent_of_the_mean_size": 11.9, "mean_absolute_difference_in_changes_between_members_as_percent_of_their_mean_size": 10.3}, "TASK against r²SCAN+rVV10": {"on_each_member's_sign": {"agree": 3, "disagree": 0}, "on_each_pair's_order": {"agree": 3, "disagree": 0}, "mean_difference": 0.367, "mean_absolute_difference_as_percent_of_the_mean_size": 28.6, "mean_absolute_difference_in_changes_between_members_as_percent_of_their_mean_size": 19.7}}}, {"quantity": "the upward polarisation in the film's middle, as a share of the bulk's at the same strain, after relaxing from the upward state", "methods_and_checks": ["Each is a shorted, periodic stack at 0 K, relaxed in r²SCAN+rVV10 in VASP from one domain, with interfaces that the learned potential PET-MAD proposed. The other methods are single points on that structure. The electrodes are strained onto the film, by amounts and in cells that can differ between members. An alloy is one ordered arrangement. A stack with an electrode of pure Fe, Co or Ni has collinear spin, and any other has no spin, even if it's magnetic. The barriers' changes on switching also miss our mark. Eight are a mean of 0.7 eV (130%) from measured ones, which is worse than guessing no change. SrRuO₃'s screening length on BaTiO₃ is 2.1 and 3.4 times two measured ones. An electrode twice as thick moved two stacks' changes by 0.05 eV (14 and 10%). Faces of nearly the same energy can have very different barriers, and the search can miss a lower one. Between HfO₂, Hf₀.₅Zr₀.₅O₂ and ZrO₂ on one electrode, beyond the usual shift between those films, 30% of the barriers differed by over 0.25 eV (14% of their mean), and the worst by 2.5 eV, which can reverse the change on switching. So such a difference may come from the face that was found, and not from the film or electrode."], "members": [{"member": "Mo(110)", "note": "Its cell has 81 Å², with an electrode strained by up to 5%. The film is reconstructed at the face that the polarisation points towards, which can move a barrier by several tenths of an eV.", "r²SCAN+rVV10": 0.99}, {"member": "Pt(111)", "note": "Its cell has 27 Å², with an electrode strained by up to 1%.", "r²SCAN+rVV10": 1.01}, {"member": "Ti-ended TiN(111)", "note": "Its cell has 27 Å², with an electrode strained by up to 7%.", "r²SCAN+rVV10": 1.05}]}, {"quantity": "the top electrode's electron barrier with the polarisation pointing away from it, less that with it pointing towards it, in eV", "methods_and_checks": ["Each is a shorted, periodic stack at 0 K, relaxed in r²SCAN+rVV10 in VASP from one domain, with interfaces that the learned potential PET-MAD proposed. The other methods are single points on that structure. The electrodes are strained onto the film, by amounts and in cells that can differ between members. An alloy is one ordered arrangement. A stack with an electrode of pure Fe, Co or Ni has collinear spin, and any other has no spin, even if it's magnetic. A barrier is the distance from the Fermi level to the film's band edge, extrapolated to its outermost cations along the straight line of the electrostatic potential at its middle's atoms, whose slope is the field. In a polar (001) fluorite that line is fitted with a tail from each face, which falls to 31% a plane, so its field is the one that the middle would have without the faces' distortions. A cubic electrode on a perovskite starts from one registry in both polarities, and otherwise each polarity has its own lowest interfaces. A change in their bonding can outweigh the imperfect screening, and reverse the sign. The barriers' changes on switching also miss our mark. Eight are a mean of 0.7 eV (130%) from measured ones, which is worse than guessing no change. SrRuO₃'s screening length on BaTiO₃ is 2.1 and 3.4 times two measured ones. An electrode twice as thick moved two stacks' changes by 0.05 eV (14 and 10%). Faces of nearly the same energy can have very different barriers, and the search can miss a lower one. Between HfO₂, Hf₀.₅Zr₀.₅O₂ and ZrO₂ on one electrode, beyond the usual shift between those films, 30% of the barriers differed by over 0.25 eV (14% of their mean), and the worst by 2.5 eV, which can reverse the change on switching. So such a difference may come from the face that was found, and not from the film or electrode."], "members": [{"member": "Mo(110)", "note": "Its cell has 81 Å², with an electrode strained by up to 5%. The film is reconstructed at the face that the polarisation points towards, which can move a barrier by several tenths of an eV.", "r²SCAN+rVV10": 0.1, "PBEsol": 0.09, "LDA": 0.1, "RPBE": 0.08, "TASK": 0.13}, {"member": "Pt(111)", "note": "Its cell has 27 Å², with an electrode strained by up to 1%.", "r²SCAN+rVV10": -0.36, "PBEsol": -0.34, "LDA": -0.32, "RPBE": -0.34, "TASK": -0.37}, {"member": "Ti-ended TiN(111)", "note": "Its cell has 27 Å², with an electrode strained by up to 7%.", "r²SCAN+rVV10": -1.11, "PBEsol": -1.01, "LDA": -0.98, "RPBE": -1.04, "TASK": -1.2}], "agreement": {"margin": 0.05, "all methods": {"on_each_member's_sign": {"agree": 3, "disagree": 0}, "on_each_pair's_order": {"agree": 3, "disagree": 0}}, "PBEsol against r²SCAN+rVV10": {"on_each_member's_sign": {"agree": 3, "disagree": 0}, "on_each_pair's_order": {"agree": 3, "disagree": 0}, "mean_difference": 0.0367, "mean_absolute_difference_as_percent_of_the_mean_size": 8.3, "mean_absolute_difference_in_changes_between_members_as_percent_of_their_mean_size": 9.1}, "LDA against r²SCAN+rVV10": {"on_each_member's_sign": {"agree": 3, "disagree": 0}, "on_each_pair's_order": {"agree": 3, "disagree": 0}, "mean_difference": 0.0567, "mean_absolute_difference_as_percent_of_the_mean_size": 10.8, "mean_absolute_difference_in_changes_between_members_as_percent_of_their_mean_size": 10.7}, "RPBE against r²SCAN+rVV10": {"on_each_member's_sign": {"agree": 3, "disagree": 0}, "on_each_pair's_order": {"agree": 3, "disagree": 0}, "mean_difference": 0.0233, "mean_absolute_difference_as_percent_of_the_mean_size": 7.0, "mean_absolute_difference_in_changes_between_members_as_percent_of_their_mean_size": 7.4}, "TASK against r²SCAN+rVV10": {"on_each_member's_sign": {"agree": 3, "disagree": 0}, "on_each_pair's_order": {"agree": 3, "disagree": 0}, "mean_difference": -0.0233, "mean_absolute_difference_as_percent_of_the_mean_size": 8.3, "mean_absolute_difference_in_changes_between_members_as_percent_of_their_mean_size": 9.9}}}, {"quantity": "the top electrode's effective screening length, in Å", "methods_and_checks": ["Each is a shorted, periodic stack at 0 K, relaxed in r²SCAN+rVV10 in VASP from one domain, with interfaces that the learned potential PET-MAD proposed. The other methods are single points on that structure. The electrodes are strained onto the film, by amounts and in cells that can differ between members. An alloy is one ordered arrangement. A stack with an electrode of pure Fe, Co or Ni has collinear spin, and any other has no spin, even if it's magnetic. A barrier is the distance from the Fermi level to the film's band edge, extrapolated to its outermost cations along the straight line of the electrostatic potential at its middle's atoms, whose slope is the field. In a polar (001) fluorite that line is fitted with a tail from each face, which falls to 31% a plane, so its field is the one that the middle would have without the faces' distortions. The effective screening length is ε₀ times the barrier's change on switching, over the displacement field's. A cubic electrode on a perovskite starts from one registry in both polarities, and otherwise each polarity has its own lowest interfaces. A change in their bonding can outweigh the imperfect screening, and reverse the sign. The barriers' changes on switching also miss our mark. Eight are a mean of 0.7 eV (130%) from measured ones, which is worse than guessing no change. SrRuO₃'s screening length on BaTiO₃ is 2.1 and 3.4 times two measured ones. An electrode twice as thick moved two stacks' changes by 0.05 eV (14 and 10%). Faces of nearly the same energy can have very different barriers, and the search can miss a lower one. Between HfO₂, Hf₀.₅Zr₀.₅O₂ and ZrO₂ on one electrode, beyond the usual shift between those films, 30% of the barriers differed by over 0.25 eV (14% of their mean), and the worst by 2.5 eV, which can reverse the change on switching. So such a difference may come from the face that was found, and not from the film or electrode."], "members": [{"member": "Mo(110)", "note": "Its cell has 81 Å², with an electrode strained by up to 5%. The film is reconstructed at the face that the polarisation points towards, which can move a barrier by several tenths of an eV.", "r²SCAN+rVV10": 0.004}, {"member": "Pt(111)", "note": "Its cell has 27 Å², with an electrode strained by up to 1%.", "r²SCAN+rVV10": -0.014}, {"member": "Ti-ended TiN(111)", "note": "Its cell has 27 Å², with an electrode strained by up to 7%.", "r²SCAN+rVV10": -0.04}]}, {"quantity": "the field along the polarisation, in MV/cm", "methods_and_checks": ["Each is a shorted, periodic stack at 0 K, relaxed in r²SCAN+rVV10 in VASP from one domain, with interfaces that the learned potential PET-MAD proposed. The other methods are single points on that structure. The electrodes are strained onto the film, by amounts and in cells that can differ between members. An alloy is one ordered arrangement. A stack with an electrode of pure Fe, Co or Ni has collinear spin, and any other has no spin, even if it's magnetic. A barrier is the distance from the Fermi level to the film's band edge, extrapolated to its outermost cations along the straight line of the electrostatic potential at its middle's atoms, whose slope is the field. In a polar (001) fluorite that line is fitted with a tail from each face, which falls to 31% a plane, so its field is the one that the middle would have without the faces' distortions. A cubic electrode on a perovskite starts from one registry in both polarities, and otherwise each polarity has its own lowest interfaces. A change in their bonding can outweigh the imperfect screening, and reverse the sign. The barriers' changes on switching also miss our mark. Eight are a mean of 0.7 eV (130%) from measured ones, which is worse than guessing no change. SrRuO₃'s screening length on BaTiO₃ is 2.1 and 3.4 times two measured ones. An electrode twice as thick moved two stacks' changes by 0.05 eV (14 and 10%). Faces of nearly the same energy can have very different barriers, and the search can miss a lower one. Between HfO₂, Hf₀.₅Zr₀.₅O₂ and ZrO₂ on one electrode, beyond the usual shift between those films, 30% of the barriers differed by over 0.25 eV (14% of their mean), and the worst by 2.5 eV, which can reverse the change on switching. So such a difference may come from the face that was found, and not from the film or electrode."], "members": [{"member": "Mo(110)", "note": "Its cell has 81 Å², with an electrode strained by up to 5%. The film is reconstructed at the face that the polarisation points towards, which can move a barrier by several tenths of an eV.", "r²SCAN+rVV10": -0.58, "PBEsol": -0.48, "LDA": -0.59, "RPBE": -0.45, "TASK": -0.74}, {"member": "Pt(111)", "note": "Its cell has 27 Å², with an electrode strained by up to 1%.", "r²SCAN+rVV10": 2.04, "PBEsol": 1.95, "LDA": 1.82, "RPBE": 1.9, "TASK": 2.11}, {"member": "Ti-ended TiN(111)", "note": "Its cell has 27 Å², with an electrode strained by up to 7%.", "r²SCAN+rVV10": 6.29, "PBEsol": 5.73, "LDA": 5.56, "RPBE": 5.92, "TASK": 6.78}], "agreement": {"margin": 0.3, "all methods": {"on_each_member's_sign": {"agree": 3, "disagree": 0}, "on_each_pair's_order": {"agree": 3, "disagree": 0}}, "PBEsol against r²SCAN+rVV10": {"on_each_member's_sign": {"agree": 3, "disagree": 0}, "on_each_pair's_order": {"agree": 3, "disagree": 0}, "mean_difference": -0.183, "mean_absolute_difference_as_percent_of_the_mean_size": 8.4, "mean_absolute_difference_in_changes_between_members_as_percent_of_their_mean_size": 9.6}, "LDA against r²SCAN+rVV10": {"on_each_member's_sign": {"agree": 3, "disagree": 0}, "on_each_pair's_order": {"agree": 3, "disagree": 0}, "mean_difference": -0.32, "mean_absolute_difference_as_percent_of_the_mean_size": 10.8, "mean_absolute_difference_in_changes_between_members_as_percent_of_their_mean_size": 10.5}, "RPBE against r²SCAN+rVV10": {"on_each_member's_sign": {"agree": 3, "disagree": 0}, "on_each_pair's_order": {"agree": 3, "disagree": 0}, "mean_difference": -0.127, "mean_absolute_difference_as_percent_of_the_mean_size": 7.2, "mean_absolute_difference_in_changes_between_members_as_percent_of_their_mean_size": 7.3}, "TASK against r²SCAN+rVV10": {"on_each_member's_sign": {"agree": 3, "disagree": 0}, "on_each_pair's_order": {"agree": 3, "disagree": 0}, "mean_difference": 0.133, "mean_absolute_difference_as_percent_of_the_mean_size": 8.1, "mean_absolute_difference_in_changes_between_members_as_percent_of_their_mean_size": 9.5}}}]}